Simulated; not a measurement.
{"formula": "InGaP2", "space_group": "P-4m2", "property": "phonon spectrum", "method": {"name": "harmonic phonons by finite displacements in r²SCAN", "program": "The DFT code for the forces and phonopy 4.13 for the interpolation, with our own scripts for the force constants and sums", "known_error": "In our tests of r²SCAN on insulators without moments, the highest optical frequency at Γ, without any longitudinal shift, was typically 1.3% from the measured one (91 crystals) and the entropy at 298 K 1.2% (62), with nine in ten within about 6 and 4%, but one soft polar mode was 30% too low."}, "notes": ["The force constants are from frozen waves at 10 distinct wavevectors, on a superlattice that is at least 16 Å across.", "The LO–TO splitting is from Born charges and ε∞ found by perturbation theory with r²SCAN.", "The optical frequencies at Γ are without the shift of the longitudinal modes.", "The sums over the modes are given whether or not the crystal survives to each temperature, and leave out anharmonicity and thermal expansion.", "An instability between the calculated wavevectors could be missed, as could a weak one to a uniform strain.", "The Debye temperature is that of a Debye spectrum with the same mean frequency, and can lie far from the usual one, which rests on the sound waves.", "The dispersion's lines are in the reciprocal axes of the conventional cell, and run from Γ up to the wave that doubles the primitive cell. A point with * is interpolated, which is least sure for the lowest branches, and can make a real mode imaginary. At ζ = 0 the longitudinal modes have their shift for that direction.", "The remaining notes are on the crystal's structure and ground state.", "The gap in r²SCAN is typically 20 to 30% too narrow, by our tests."], "caution": "The crystal's structure or ground state is in some doubt; see the notes after the results.", "values": {"has_imaginary_modes": false, "highest_frequency_cm-1": 371, "optical_frequencies_at_gamma_cm-1": [86, 86, 213, 320, 320, 330, 332, 332, 345], "highest_longitudinal_frequency_at_gamma_cm-1": 368, "frequencies_at_zone_boundary_cm-1": {"R": [59, 64, 71, 77, 190, 208, 321, 324, 328, 329, 347, 352], "Z": [65, 65, 84, 84, 129, 156, 321, 321, 330, 330, 358, 363], "X": [69, 88, 102, 108, 163, 178, 320, 322, 326, 326, 358, 366], "M": [73, 84, 84, 104, 216, 216, 322, 334, 334, 334, 340, 350], "A": [90, 114, 114, 117, 192, 192, 306, 315, 337, 337, 352, 371]}, "dispersion_cm-1": {"(ζ, 0, 0)": {"ζ = 0": [0, 0, 0, 86, 86, 213, 320, 330, 330, 332, 345, 364], "ζ = 1/8*": [25, 36, 57, 87, 98, 207, 320, 323, 331, 331, 352, 363], "ζ = 1/4*": [46, 69, 89, 95, 123, 194, 317, 320, 329, 332, 357, 363], "ζ = 3/8*": [62, 89, 93, 107, 150, 184, 317, 320, 327, 332, 355, 367], "ζ = 1/2": [69, 88, 102, 108, 163, 178, 320, 322, 326, 326, 358, 366]}, "(ζ, ζ, 0)": {"ζ = 0": [0, 0, 0, 86, 86, 213, 320, 330, 330, 332, 345, 364], "ζ = 1/8*": [44, 45, 73, 96, 103, 202, 319, 322, 327, 335, 355, 363], "ζ = 1/4": [72, 74, 97, 125, 145, 186, 313, 323, 326, 340, 356, 364], "ζ = 3/8*": [79, 83, 91, 113, 194, 204, 319, 322, 331, 341, 349, 357], "ζ = 1/2": [73, 84, 84, 104, 216, 216, 322, 334, 334, 334, 340, 350]}, "(0, 0, ζ)": {"ζ = 0": [0, 0, 0, 86, 86, 214, 320, 320, 332, 332, 345, 368], "ζ = 1/8*": [22, 22, 38, 86, 86, 209, 320, 320, 332, 332, 347, 367], "ζ = 1/4*": [41, 41, 75, 87, 87, 194, 320, 320, 331, 331, 352, 366], "ζ = 3/8*": [58, 58, 86, 86, 108, 173, 321, 321, 330, 330, 356, 364], "ζ = 1/2": [65, 65, 84, 84, 129, 156, 321, 321, 330, 330, 358, 363]}}, "density_of_states": {"bin_width_cm-1": 20, "percent_of_modes": [0, 1, 2, 10, 14, 7, 2, 2, 4, 8, 1, 0, 0, 0, 0, 6, 27, 10, 7]}, "mean_frequency_cm-1": 226, "mean_frequency_by_element_cm-1": {"In": 127, "Ga": 169, "P": 303}, "debye_temperature_of_the_mean_frequency_K": 433, "widest_gap_cm-1": 90, "branch_groups": [{"branches": 6, "range_cm-1": [0, 216], "kinetic_energy_percent": {"In": 45, "Ga": 41, "P": 14}}, {"branches": 6, "range_cm-1": [306, 371], "kinetic_energy_percent": {"P": 86}}], "zero_point_energy_meV_per_atom": 42.0, "vibrational_free_energy_meV_per_atom": {"50 K": 41, "100 K": 38, "200 K": 23, "298 K": -3, "600 K": -121, "1000 K": -336}, "vibrational_entropy_J_per_K_mol_atoms": {"50 K": 3.2, "100 K": 9.3, "200 K": 20.4, "298 K": 28.8, "600 K": 45.1, "1000 K": 57.6}, "isochoric_heat_capacity_J_per_K_mol_atoms": {"50 K": 6.0, "100 K": 12.2, "200 K": 19.5, "298 K": 22.2, "600 K": 24.2, "1000 K": 24.7}, "isochoric_specific_heat_at_298_K_J_per_g_K": 0.36, "mean_on_site_force_constant_N_per_m": {"In": 156, "Ga": 149, "P": 181}, "rms_displacement_along_one_axis_at_298_K_Å": {"In": 0.093, "Ga": 0.09, "P": 0.086}, "rms_displacement_along_one_axis_at_0_K_Å": {"In": 0.039, "Ga": 0.043, "P": 0.048}, "rms_displacement_by_axis_at_298_K_Å": {"In": {"c": 0.092, "perpendicular to c": 0.094}, "Ga": {"c": 0.09, "perpendicular to c": 0.09}, "P": {"c": 0.086, "perpendicular to c": 0.086}}}, "measured": ["Measured on InGaP2 (alloy, F-43m): highest zone-centre phonon 372 cm⁻¹ (infrared transmission).", "Measured on Ga0.5In0.5P (R3m): zone-centre LO phonon 380 cm⁻¹ (film, GaP-like LO mode, spontaneously ordered alloy, approximate, Raman scattering).", "Measured on Ga0.5In0.5P (R3m): zone-centre LO phonon 360 cm⁻¹ (film, InP-like LO mode, spontaneously ordered alloy, approximate, Raman scattering)."], "structure": {"cell": {"a": 4.002, "c": 5.718}, "sites": [["In", "1a", 0, 0, 0], ["Ga", "1c", 0.5, 0.5, 0.5], ["P", "2g", 0, 0.5, 0.2714]], "relaxed_in": "r²SCAN", "starting_structure": "an ordered model of a disordered alloy, made by putting other elements into a structure from the Materials Project or the Crystallography Open Database and relaxing it with the learned potential PET-OMat"}, "ground_state": {"method": "r²SCAN", "program": "dft", "energy_above_hull_meV_per_atom": 29, "magnetic_order": "none"}, "notes_on_the_results": {"notes": ["The zone's boundary is listed only where a wave doubles the cell. The softest mode there has 84% of its kinetic energy on In and 16% on P, and moves the atoms mostly perpendicular to c. In moves furthest.", "The remaining notes are on the crystal's structure and ground state.", "Another structure of this formula, one from Alexandria in space group I-42d, lies 17 meV per atom below the crystal."]}, "run_times": {"this_property": ["r²SCAN single point, 23 runs: from 8 s (4 atoms, 256 k-points) to 20 s (8 atoms, 128 k-points) on 4 vCPUs (AMD EPYC), summing to 6.3 min.", "r²SCAN single point, 21 runs (16 atoms, 64 k-points): 8 to 14 s each on 16 vCPUs (AMD EPYC), summing to 3.9 min.", "r²SCAN DFPT permittivity and Born charges with their ground state (4 atoms, 256 k-points, 864-point k-mesh for the density and further k-points of its own for the field's response): 60 s on 4 vCPUs (AMD EPYC).", "phonopy, phonon spectrum and thermal properties from given force constants (4 atoms): 1 s on 4 vCPUs (AMD EPYC).", "phonopy, phonon density of states from given force constants (4 atoms): 1 s on 4 vCPUs (AMD EPYC).", "phonopy, phonon dispersion from given force constants (4 atoms): 1 s on 4 vCPUs (AMD EPYC).", "Together these used 92 vCPU-minutes."]}}